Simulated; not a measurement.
{"formula": "CeVO4F", "space_group": "C2/m", "property": "band gap", "method": {"name": "HSE06, without phonons or spin–orbit coupling, but for the values that name the coupling", "program": "dft", "known_error": "In our three tests on gaps that end in an empty f level, HSE06 without spin–orbit coupling lay 0 to 1.1 eV above the measured optical gap."}, "notes": ["HSE06's band edges were sought on its k-mesh, at points where the ground state's bands lie at or near their edges, and where its own levels pointed to a narrower gap. So a place that symmetry doesn't fix is usually taken from those bands, and is only rough.", "The change that spin–orbit coupling makes to the gap is from HSE06 made self-consistent with it.", "Coordinates of k are in the reciprocal axes of the conventional cell."], "structure": {"cell": {"a": 9.414, "b": 7.16, "c": 6.767, "beta": 107.69}, "sites": [["Ce", "4i", 0.2157, 0, 0.1173], ["V", "4i", 0.3496, 0, 0.7178], ["O", "4i", 0.2558, 0, 0.4637], ["O", "4i", 0.4647, 0, 0.2415], ["O", "8j", 0.2005, 0.3157, 0.1515], ["F", "4i", 0.018, 0, 0.8266]], "relaxed_in": "r²SCAN", "starting_structure": "a calculated one from the Alexandria database"}, "values": {"band_gap_eV": 2.98, "gap_type": "indirect", "valence_top_at": "Γ", "conduction_bottom_at": "near k = (0.48, 0, −0.54)", "least_direct_gap_eV": 3.03, "least_direct_gap_at": "Γ", "band_gap_with_spin_orbit_eV": 2.87, "conduction_bottom_with_spin_orbit_at": "zone-boundary point k = (1, 0, −0.5)", "least_direct_gap_with_spin_orbit_eV": 2.95}, "ground_state": {"method": "r²SCAN", "program": "dft", "energy_above_hull_meV_per_atom": 0, "band_gap_eV": 1.68, "magnetic_order": "none"}, "run_times": {"this_property": ["HSE06 single point with band energies, 2 runs (14 atoms): 89 s (48 k-points, bands at 5 k-points) and 1.9 min (45 k-points, bands at 7 k-points) on 16 vCPUs (Intel Xeon).", "r²SCAN+SOC single point with band energies (14 atoms, 32 k-points, with a search for the band edges over many further k-points): 18 s on 16 vCPUs (Intel Xeon).", "HSE06+SOC single point with band energies (14 atoms, 45 k-points, bands at 2 k-points): 14 min on 16 vCPUs (Intel Xeon).", "Together these used 4.7 vCPU-hours."]}}